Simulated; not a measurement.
{"conductor": "RuAl (CsCl type)", "grain_boundary": "asymmetric 52.2° boundary (3 -4 0)/(2 -11 10) (Σ75)", "guest": "Ru in place of Al", "series": ["Ru in place of Al at the asymmetric 52.2° boundary (3 -4 0)/(2 -11 10) (Σ75) of RuAl (CsCl type)", "5.99 guests per nm² at the asymmetric 52.2° boundary (3 -4 0)/(2 -11 10) (Σ75) of RuAl (CsCl type)"], "method_of_the_energies": "Plane-wave PAW DFT in our DFT code, at 0 K, without vibrations or spin–orbit coupling. The periodic cell has 310 atoms, and two boundaries about 16 Å apart, which an inversion makes alike. r²SCAN relaxed its atoms (to 0.015 eV/Å, on a coarser mesh, and without the program's test for saddles) and its third vector. The energies are single points on a mesh of 16 k-points in the whole zone, in a single layer along the normal, with a Gaussian smearing of 0.15 eV extrapolated to none, and with the search for lower electronic states on. Those in PBEsol and RPBE are on r²SCAN's structures, scaled evenly to each method's own bulk volume. The plane waves fade out smoothly around 450 eV in r²SCAN, 450 eV in PBEsol and 450 eV in RPBE. The segregation energy is the mean cost of moving a guest to the boundary from the perfect crystal, so a negative one favours the boundary. In the perfect crystal the guest is the same antisite, which needn't be the way in which the crystal takes up that excess. That cell is fixed, and has 144 sites and 70 k-points. Any of the host's formula units that are gained or lost count at the bulk's energy. The clean boundary has the same cutoffs and k-points.", "method_of_the_resistance": "Landauer transmission at zero bias between two semi-infinite perfect crystals, from plane-wave PAW DFT in our DFT code, in r²SCAN, PBEsol and LAK (the meta-GGA of Lebeda, Aschebrock and Kümmel), all on one structure. The junction's potential comes from a slab of 458 atoms, with about 15 Å or more of each crystal, k-points that span 38 Å or more, a Gaussian smearing of 0.1 eV and no search for lower electronic states. Each crystal's potential comes from a bulk run of its own. The plane waves fade out smoothly around 450 eV in r²SCAN, 360 eV in PBEsol and 570 eV in LAK. The conductance per area, G, is averaged over the electrons' energies at 300 K, with the atoms at rest, and is summed over 50 inequivalent k-points in r²SCAN, on a fixed mesh of 12×8. With G₁ and G₂ the perfect crystals' ballistic conductances, the specific resistance is 1/G − (1/G₁ + 1/G₂)/2, a formula that takes the arriving electrons' directions to be randomised. 1 fΩ m² is 10⁻¹⁵ Ω m². The junction is one boundary of the periodic cell, cut midway to the next on each side, and not relaxed again. The program's second, refined self-consistent run was left out.", "structure_found_by": "The clean boundary is the lowest that r²SCAN relaxed after a search on learned potentials. Each of its repeats was given 8 guests. 4 independent searches, and one more from their best, made 11,485 trials on the learned NEP89 and PET-MAD-XS, many with annealing, that varied the guests' places and the host's atoms. The learned PET-MAD ranked the best, and another learned potential annealed the lowest again. r²SCAN relaxed 16 candidates, and this is the lowest that ended soundly, as the relaxation's mesh ranked them. No larger repeat was tried, and the search kept the boundary to a layer about 10 Å thick. The host could rebuild, so the added resistance includes any change of the host's own form, and the segregation energy any gain that the clean boundary's search had missed. A guest here is one more Ru atom and one Al atom fewer, on no fixed site.", "tests": "For three lone O and C atoms at such boundaries in Ru and Cu, finer meshes at the boundary changed the segregation energy by at most 0.025 eV (2.5%). A finer sum over k-points, with 15 Å of each crystal in place of 11, changed the added resistance by at most 3% of itself. Thicker grains weren't tested with a guest. Without one, grains about 1.7 times as thick changed the resistance by 7% in MoSi2, by 4% in Cu and by under 2% in seven other conductors. On 15 ordered grain boundaries in 11 conductors, 25 Å of each crystal in the slab changed the resistance by at most 0.5%. As a second code, SIESTA with TBtrans repeated 21 of our smaller general boundaries and faults in PBEsol, on the same structures and by the same formula. Of those, 9 had guests, and all were drawn at random. Our DFT code's whole resistance differed from SIESTA's by a median 0.9%, and by at most 19%.", "lab_check": "We found no usable measurement of what a known amount of an impurity adds to a boundary's resistance. On elemental metals' clean boundaries this method missed its lab check, as in earlier studies, since real polycrystals resisted up to several times as much. These energies haven't been compared with measurements.", "geometry": {"chosen": "At random, from the boundaries with unlike planes on the two sides that fit a small periodic cell, are turned by over 15° and lie over 10° from a symmetric one, leaving out those near Σ3 to Σ11. It stands for a general boundary, but isn't a draw from a real film's.", "lower grain": {"plane": "(3 -4 0)", "along_x": "[0 0 -1]"}, "upper grain": {"plane": "(2 -11 10)", "along_x": "[-1 -2 -2]"}, "disorientation_deg": 52.2, "that_smallest_equivalent_rotation's_axis_from_the_boundary's_normal_deg": 90, "sigma": 75, "largest_strain_of_either_grain_in_the_plane_percent": 0.0, "r²SCAN_lattice_constants_A": [2.983, 2.983, 2.983]}, "doubts": ["The added resistance includes any change of the host's own form, which wasn't told apart from the guests' effect.", "Some of these results are doubtful; see the notes after them."], "guests_per_nm2": 5.99, "Ru_atoms_beyond_the_formula's_per_nm2": 12.0, "segregation_energy_eV": {"r²SCAN": -0.48, "PBEsol": -0.81, "RPBE": -0.66}, "resistance": {"r²SCAN": {"specific_resistance_fOhm_m2": 1.71, "conductance_per_fOhm_m2": 0.4088, "perfect_crystal's_ballistic_conductance_per_fOhm_m2": {"lower grain": 1.36, "upper grain": 1.36}, "percent_of_channels_reflected": {"lower grain": 69.9, "upper grain": 70.0}, "percent_that_must_reflect_for_want_of_a_channel_at_the_same_wavevector_of_this_cell": {"lower grain": 4.0, "upper grain": 4.0}, "change_in_the_resistance_on_every_other_k_point_percent": -0.3}, "PBEsol": {"specific_resistance_fOhm_m2": 1.63, "conductance_per_fOhm_m2": 0.4234, "perfect_crystal's_ballistic_conductance_per_fOhm_m2": {"lower grain": 1.36, "upper grain": 1.37}, "percent_of_channels_reflected": {"lower grain": 68.9, "upper grain": 69.0}, "percent_that_must_reflect_for_want_of_a_channel_at_the_same_wavevector_of_this_cell": {"lower grain": 4.0, "upper grain": 4.0}, "change_in_the_resistance_on_every_other_k_point_percent": -0.2}, "LAK": {"specific_resistance_fOhm_m2": 1.8, "conductance_per_fOhm_m2": 0.394, "perfect_crystal's_ballistic_conductance_per_fOhm_m2": {"lower grain": 1.35, "upper grain": 1.36}, "percent_of_channels_reflected": {"lower grain": 70.9, "upper grain": 71.0}, "percent_that_must_reflect_for_want_of_a_channel_at_the_same_wavevector_of_this_cell": {"lower grain": 4.0, "upper grain": 4.0}, "change_in_the_resistance_on_every_other_k_point_percent": 0.3}}, "its_range_across_methods_as_percent_of_their_mean": 10.1, "resistivity_that_one_such_boundary_across_a_line_every_10_nm_would_add_uOhm_cm": {"r²SCAN": 17.1, "PBEsol": 16.3, "LAK": 18.0}, "the_clean_boundary": {"r²SCAN_energy_J_m2": 1.7, "specific_resistance_fOhm_m2": {"r²SCAN": 1.34, "PBEsol": 1.28, "LAK": 1.41}}, "added_resistance": {"fOhm_m2": {"r²SCAN": 0.37, "PBEsol": 0.349, "LAK": 0.388}, "as_percent_of_the_clean": {"r²SCAN": 27.6, "PBEsol": 27.3, "LAK": 27.4}, "agreement": "Every method has the resistance rise.", "fOhm_m2_on_every_other_k_point": {"r²SCAN": 0.375, "PBEsol": 0.352, "LAK": 0.393}}, "the_boundary": {"about": "In r²SCAN, against the perfect crystal with as many atoms, so that the excess volume and the changes in pairs include the change of composition. An atom is disturbed if its dozen or so nearest neighbours lie, as a root mean square, over 0.26 Å from their places on either side, where one of the wrong element counts as missing. A guest's neighbours reach to 1.25 times its shortest bond to another element, allowing for the atoms' sizes.", "the_guest_in_the_bulk": {"sort": "in an atom's place", "neighbours_A": [["Ru", 2.59], ["Ru", 2.59], ["Ru", 2.59], ["Ru", 2.59], ["Ru", 2.59], ["Ru", 2.59], ["Ru", 2.6], ["Ru", 2.6], ["Al", 2.98], ["Al", 2.98], ["Al", 2.98], ["Al", 2.99], ["Al", 2.99], ["Al", 2.99]], "Voronoi_volume_A3": 13.4, "Bader_charge_e": 0.07}, "with_the_guests": {"repeat's_area_A2": 133.5, "excess_volume_A3_per_A2": 0.31, "disturbed_atoms_per_nm2": 52.4, "thickness_of_their_layer_A": 7.8, "change_in_pairs_within_2.78_A_per_nm2": {"Al–Al": 3.7, "Al–Ru": -67.4, "Ru–Ru": 56.2}, "shortest_distances_A": {"Al–Al": {"here": 2.62, "in_the_bulk": 2.98}, "Al–Ru": {"here": 2.31, "in_the_bulk": 2.58}, "Ru–Ru": {"here": 2.34, "in_the_bulk": 2.98}}, "roomiest_hole's_distance_to_its_atoms_A": {"here": 2.17, "in_the_bulk": 1.67}}, "clean": {"repeat's_area_A2": 133.5, "excess_volume_A3_per_A2": 0.36, "disturbed_atoms_per_nm2": 35.2, "thickness_of_their_layer_A": 5.2, "change_in_pairs_within_2.78_A_per_nm2": {"Al–Al": 6.7, "Al–Ru": -33.0, "Ru–Ru": 10.5}, "shortest_distances_A": {"Al–Al": {"here": 2.46, "in_the_bulk": 2.98}, "Al–Ru": {"here": 2.38, "in_the_bulk": 2.58}, "Ru–Ru": {"here": 2.37, "in_the_bulk": 2.98}}, "roomiest_hole's_distance_to_its_atoms_A": {"here": 2.21, "in_the_bulk": 1.67}}}, "structure": {"repeat_in_the_plane_A": [[8.9491, 0.0, 0.0], [-2.983, 14.9152, 0.0]], "lower_crystal": {"fills_the_heights_below_A": -0.149, "vectors_A": [[-2.983, 0.0, 0.0], [0.0, -14.9152, 0.0], [0.0, -4.1763, 0.5966]], "atoms_A": [["Ru", 4.475, 7.458, 0.0], ["Al", 2.983, 9.546, -0.298]]}, "atoms_between_A": [["Ru", 4.473, 7.458, -0.001], ["Ru", -1.492, 7.458, 0.0], ["Ru", 1.493, 7.458, 0.001], ["Al", 2.985, 5.366, 0.268], ["Al", 5.963, 5.369, 0.275], ["Al", 0.008, 5.368, 0.28], ["Ru", 1.5, 3.283, 0.622], ["Ru", 4.473, 3.281, 0.626], ["Ru", 7.456, 3.285, 0.631], ["Al", 2.98, 1.193, 0.91], ["Al", 0.001, 1.202, 0.918], ["Al", 5.96, 1.195, 0.918], ["Ru", -1.5, 14.02, 1.179], ["Ru", 1.481, 14.017, 1.182], ["Ru", 4.474, 14.025, 1.186], ["Al", 5.963, 11.926, 1.446], ["Al", -0.008, 11.923, 1.45], ["Al", 2.977, 11.929, 1.464], ["Ru", -1.497, 9.839, 1.809], ["Ru", 1.497, 9.844, 1.813], ["Ru", 4.48, 9.841, 1.819], ["Al", 0.011, 7.751, 2.082], ["Al", 2.998, 7.753, 2.084], ["Al", 5.968, 7.748, 2.084], ["Ru", 4.474, 5.646, 2.363], ["Ru", 1.512, 5.652, 2.365], ["Ru", 7.465, 5.638, 2.367], ["Al", 0.018, 3.58, 2.723], ["Al", 5.95, 3.581, 2.738], ["Al", 2.982, 3.582, 2.747], ["Ru", 7.444, 1.528, 3.009], ["Ru", 1.492, 1.504, 3.012], ["Ru", 4.454, 1.509, 3.021], ["Al", 2.958, 14.327, 3.248], ["Al", -0.021, 14.323, 3.262], ["Al", 5.957, 14.33, 3.27], ["Ru", -1.51, 12.212, 3.534], ["Ru", 4.478, 12.215, 3.535], ["Ru", 1.464, 12.213, 3.541], ["Al", 0.008, 10.146, 3.918], ["Al", 2.993, 10.15, 3.94], ["Al", 5.974, 10.151, 3.952], ["Ru", -1.474, 8.066, 4.166], ["Ru", 1.538, 8.065, 4.169], ["Ru", 4.489, 8.066, 4.195], ["Al", 0.044, 5.967, 4.359], ["Al", 5.969, 5.965, 4.362], ["Al", 3.008, 5.932, 4.408], ["Ru", 1.426, 3.871, 4.908], ["Ru", 4.527, 3.899, 4.921], ["Ru", 7.472, 3.907, 4.958], ["Al", -0.017, 1.772, 5.068], ["Al", 5.92, 1.809, 5.098], ["Al", 2.969, 1.838, 5.126], ["Ru", 4.417, 14.639, 5.322], ["Ru", -1.503, 14.633, 5.375], ["Ru", 1.438, 14.635, 5.382], ["Al", 2.955, 12.524, 5.466], ["Al", -0.073, 12.532, 5.529], ["Al", 5.964, 12.512, 5.563], ["Ru", -1.402, 10.476, 6.13], ["Ru", 4.423, 10.454, 6.14], ["Al", 0.097, 8.393, 6.158], ["Ru", 1.514, 10.458, 6.222], ["Al", 5.982, 8.45, 6.231], ["Al", 3.018, 8.36, 6.291], ["Ru", 7.534, 6.355, 6.409], ["Ru", 1.507, 6.23, 6.485], ["Ru", 4.598, 6.26, 6.499], ["Al", 2.94, 4.131, 6.937], ["Ru", 6.113, 4.29, 7.108], ["Ru", -0.107, 4.224, 7.161], ["Ru", 7.414, 2.098, 7.249], ["Ru", 1.332, 2.092, 7.29], ["Al", 5.862, 14.865, 7.292], ["Al", 5.858, 0.046, 7.37], ["Ru", 4.492, 2.234, 7.423], ["Al", 2.947, 0.136, 7.429], ["Ru", 1.429, 12.772, 7.526], ["Ru", 4.296, 12.801, 7.529], ["Ru", -1.502, 12.794, 7.737], ["Al", 5.994, 10.665, 8.185], ["Ru", -1.336, 8.587, 8.234], ["Al", 3.123, 6.336, 8.368], ["Ru", 1.478, 8.511, 8.386], ["Ru", 4.618, 8.504, 8.448], ["Ru", 2.889, 10.796, 8.487], ["Ru", 6.232, 6.461, 8.505], ["Ru", -0.014, 6.41, 8.506], ["Ru", 0.27, 10.794, 8.582], ["Ru", 6.188, 2.901, 9.366], ["Ru", 7.259, 0.489, 9.407], ["Ru", -0.221, 2.69, 9.484], ["Al", 5.537, 12.933, 9.487], ["Ru", 0.076, 13.525, 9.494], ["Ru", 1.01, 0.071, 9.495], ["Ru", 2.723, 13.342, 9.555], ["Al", 2.392, 2.14, 9.557], ["Ru", 3.854, 4.112, 9.68], ["Ru", 4.619, 0.88, 9.728], ["Al", 1.268, 4.731, 10.073], ["Ru", 7.592, 5.027, 10.141], ["Ru", 2.499, 6.956, 10.502], ["Al", 4.97, 6.174, 10.568], ["Ru", 6.514, 8.178, 10.576], ["Al", 0.055, 7.613, 10.662], ["Ru", 1.627, 9.683, 10.716], ["Al", 4.059, 8.928, 10.858], ["Ru", 5.662, 10.898, 10.915], ["Al", -0.858, 10.215, 10.919], ["Al", 3.273, 11.622, 11.244], ["Ru", 0.778, 12.234, 11.32], ["Al", -1.741, 13.045, 11.501], ["Ru", 4.73, 13.8, 11.547], ["Ru", 2.765, 0.227, 11.59], ["Ru", 6.666, 1.607, 11.665], ["Al", 0.215, 0.974, 11.741], ["Al", 2.233, 14.387, 11.762], ["Al", 4.207, 2.341, 11.85], ["Ru", 1.739, 3.002, 11.867], ["Ru", 5.691, 4.344, 12.1], ["Al", 8.195, 3.636, 12.165], ["Al", 3.147, 5.086, 12.289], ["Ru", 0.634, 5.764, 12.364], ["Al", 7.094, 6.472, 12.498], ["Ru", 4.588, 7.193, 12.712], ["Al", 2.095, 7.917, 12.807], ["Ru", -0.387, 8.566, 12.854], ["Al", 6.115, 9.261, 12.962], ["Ru", 3.645, 9.958, 13.08], ["Ru", -1.296, 11.323, 13.214], ["Al", 1.174, 10.576, 13.247], ["Al", 5.191, 12.004, 13.354], ["Ru", 2.688, 12.7, 13.499], ["Al", 0.191, 13.44, 13.575], ["Ru", -2.291, 14.161, 13.664], ["Al", 4.157, 14.855, 13.774], ["Ru", 4.658, 0.644, 13.835], ["Al", 2.183, 1.34, 13.902], ["Ru", -0.302, 2.0, 13.986], ["Al", 6.16, 2.707, 14.079], ["Ru", 3.666, 3.41, 14.148], ["Al", 1.18, 4.092, 14.263], ["Ru", 7.622, 4.8, 14.395], ["Al", 5.146, 5.464, 14.484], ["Ru", 2.643, 6.179, 14.622], ["Al", 0.163, 6.863, 14.712], ["Ru", 6.621, 7.556, 14.846], ["Al", 4.132, 8.278, 14.999], ["Ru", 1.647, 8.941, 15.087], ["Al", -0.834, 9.646, 15.173], ["Ru", 5.648, 10.336, 15.267], ["Al", 3.165, 11.011, 15.378], ["Ru", 0.663, 11.732, 15.45], ["Al", -1.806, 12.419, 15.507], ["Ru", 4.655, 13.122, 15.635], ["Al", 2.165, 13.833, 15.726]], "upper_crystal": {"fills_the_heights_above_A": 15.775, "vectors_A": [[-8.9491, 0.0, 0.0], [2.983, -14.9152, 0.0], [3.9774, 1.3921, 0.1989]], "atoms_A": [["Ru", 7.634, -1.778, 15.626], ["Al", 5.148, -1.082, 15.726]]}}, "notes_on_the_results": {"doubts": ["Moments lower the guest's cell of the bulk by 0.44 eV in r²SCAN (with up to 1.4 μB), 0.11 eV in PBEsol (with up to 1.2 μB) and 0.19 eV in RPBE (with up to 1.3 μB). Every method finds them, so they may well be real. The energy takes that state, unrelaxed, but the structure and the resistance are those of the higher state without spin."]}, "run_times": ["search for the boundary's low forms, on the learned potentials NEP89, PET-MAD-XS and PET-MAD, 5 runs: 7,585 to 7,633 s each on 32 vCPUs (AMD EPYC, Intel Xeon).", "anneals by molecular dynamics, and relaxations with a learned potential, and not DFT (310 atoms): 429 s on one shared H100.", "r²SCAN relaxation of a form of the boundary, in our DFT code, 16 runs (310 atoms): 17 to 30 s each on one H100.", "r²SCAN relaxation of the guest in the perfect crystal, in our DFT code (144 atoms): 10 s on one H200.", "r²SCAN single point of the perfect supercell, in our DFT code, 2 runs (144 atoms): 6 to 78 s each on one H200.", "r²SCAN single point of the guest in the perfect crystal, in our DFT code (144 atoms): 65 s on one H200.", "PBEsol relaxation of the bulk, in our DFT code (2 atoms): 6 s on 16 vCPUs (AMD EPYC).", "PBEsol single point of the guest in the perfect crystal, in our DFT code (144 atoms): 39 s on one H200.", "PBEsol single point of the perfect supercell, in our DFT code (144 atoms): 38 s on one H200.", "RPBE relaxation of the bulk, in our DFT code (2 atoms): 6 s on 16 vCPUs (AMD EPYC).", "RPBE single point of the guest in the perfect crystal, in our DFT code (144 atoms): 42 s on one H200.", "RPBE single point of the perfect supercell, in our DFT code (144 atoms): 51 s on one H200.", "r²SCAN single point of the bicrystal with its guests, in our DFT code (310 atoms): 122 s on one H100.", "r²SCAN single points of the grains' perfect crystals, in our DFT code (2 atoms): 13 s on one H200.", "PBEsol single point of the bicrystal with its guests, in our DFT code (310 atoms): 60 s on one H100.", "PBEsol single points of the grains' perfect crystals, in our DFT code (2 atoms): 15 s on one H200.", "RPBE single point of the bicrystal with its guests, in our DFT code (310 atoms): 64 s on one H100.", "RPBE single points of the grains' perfect crystals, in our DFT code (2 atoms): 13 s on one H200.", "r²SCAN single point of the bicrystal, in our DFT code (310 atoms): 203 s on one H100.", "PBEsol single point of the bicrystal, in our DFT code (310 atoms): 52 s on one H200.", "RPBE single point of the bicrystal, in our DFT code (310 atoms): 77 s on one H200.", "r²SCAN transmission in our DFT code, 2 runs (458 atoms): 386 to 419 s each on one H100.", "PBEsol transmission in our DFT code, 2 runs (458 atoms): 316 to 319 s each on one H100.", "LAK transmission in our DFT code (458 atoms): 864 s on one H100.", "LAK transmission in our DFT code (458 atoms): 441 s on one H200."]}